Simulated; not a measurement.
{"what": "Modifying a surface, as before an etch: added O, on bare VN(100)", "coverage": "4 O atoms in the cell, which is 6.0 per nm², or 1/2 for each (1×1) cell of the unreconstructed face", "series": "The coverage changes, through 1, 2, 4, 6, 8, 12 and 16 in the cell.", "method": "Plane-wave PAW DFT in our DFT code, with a smooth cutoff centred on 570 eV, a shifted 4×4 mesh, a dipole correction, and Gaussian smearing of 0.2 eV, extrapolated to zero. Slabs and gases were relaxed in r²SCAN+rVV10. RPBE and rev-vdW-DF2 are single points on the r²SCAN+rVV10 structures and lattice, and of those only rev-vdW-DF2 has dispersion. The cell keeps the untreated lattice, so a modified layer can be strained. Energies have no zero-point, thermal or spin–orbit terms, and none is a barrier. Each slab's energy had a search for lower electronic states, spin-polarised ones included. Each gas is the lowest of a few shapes, in each functional's own lowest spin, which needn't be the measured ground state.", "starting_surface": "V₃₂N₃₂, over 67.0 Å². The slab was cut from the bulk crystal, with 4 atomic layers. The lowest 2 are held at the bulk's places.", "search": "Basin hopping with short anneals, on the learned potentials PET-MAD-XS and PET-MAD-S (1.6), which have no spin, tried 5,727 structures, with the added atoms on the surface, in its bonds and beneath it. From the lowest, 200 more were tried on another learned potential. The lowest structures on like materials were also tried here, first on a learned potential. The surface's own atoms could move, but none was added or lost. A structure didn't count if a molecule had come off, if two like added atoms had bonded, if one lay among the held atoms, or if it stood over 6 Å above the starting top. DFT calculated 12 of them and relaxed 4, with PET-MAD-S choosing the optimiser's steps. The lowest in this cell needn't be the real surface's form, nor one that it can reach.", "known_errors": "This surface's values haven't been checked against measurements. On elemental metals, r²SCAN+rVV10 overbound 14 measured adatoms by a mean 12% of their bonds (0.41 eV), and RPBE erred by 5%. Against nine measured enthalpies of reactions among main-group gases, the bare electronic energies were off by a mean 2% (0.16 eV) in r²SCAN+rVV10, 8% in RPBE, 5% in rev-vdW-DF2 and 2% in HSE06. Against four of tungsten's fluorides, which also lack spin–orbit coupling, r²SCAN+rVV10 overbound by a mean 7% (0.9 eV). Removal energies haven't been checked against measurements, and aren't etch rates. They can jump by several eV between coverages, with how well the hole heals. Of about 1,600 whose remaining atoms another calculation also reached, a fifth were over 10% lower with the rest in its lowest known form. RPBE's removal energies can be far below the others'. In one test each on Si, TiN and HfO₂, relaxing the slabs in RPBE at its own volume raised them by 1, 5 and 19% (up to 0.65 eV), which closed under a fifth of that difference. A second search, twice as hard and from another seed, ended over 0.05 eV a cell above or below the first in 3 of 78 plain overlayers, and in 33 of 76 rebuilt layers. Those 33 differed by a median 3% of the mean reaction energy (0.04 eV), and four by over 10%. On the same structures and one k-point, VASP differed from our DFT code by a mean 0.7% in both 173 reaction energies (0.01 eV) and 100 removal energies (0.03 eV). Lower structures can still have been missed. A rebuilt layer's shift of levels depends on the structure that its search ended in, which all the methods share. In 76 such layers a second search moved it by a mean 22% (0.24 eV) in r²SCAN+rVV10, and by up to 2 eV, with a change of sign. It moved 78 plain overlayers' shifts by a mean 4%, and seven of those by 0.05 to 0.5 eV. ", "doubts": ["Some of these results are doubtful; see the notes after them."], "lowest_structure_in_r²SCAN+rVV10": "Back bonds broken in the cell: 4. Added atoms that lie beneath a neighbour: 0.", "reaction_energies_eV (negative is downhill)": [{"reaction": "1/2 O₂(g) → O(surface)", "mean_from_the_starting_surface": {"r²SCAN+rVV10": -3.02, "RPBE": -2.75, "rev-vdW-DF2": -2.91}, "methods_on_its_sign": "they agree", "mean_from_2_to_4_in_the_cell": {"r²SCAN+rVV10": -2.99, "RPBE": -2.83, "rev-vdW-DF2": -2.98}}, {"reaction": "O(g) → O(surface)", "mean_from_the_starting_surface": {"r²SCAN+rVV10": -5.85, "RPBE": -5.64, "rev-vdW-DF2": -5.99}, "methods_on_its_sign": "they agree"}, {"reaction": "H₂O(g) → O(surface) + H₂(g)", "mean_from_the_starting_surface": {"r²SCAN+rVV10": -0.53, "RPBE": -0.39, "rev-vdW-DF2": -0.48}, "methods_on_its_sign": "they agree"}], "taking_off_an_atom": {"about": "The energy to take one atom of the surface into the gas, alone or with ligands from within 5 Å. PET-MAD-S ranked up to 12 unlike atoms that have enough within that reach, mostly with only their own and the nearest others, and DFT relaxed what the easiest of those left behind. That had no further search, so each value is an upper bound on its reaction's energy in this cell. A lone atom was taken from a modified site. Bonds and moves are net changes, since a like atom can drop into the hole. Only these products were tried.", "from_this_surface": [{"leaves_as": "VO(g)", "its_unpaired_electrons_in_r²SCAN+rVV10": 3, "energy_eV": {"r²SCAN+rVV10": 6.72, "RPBE": 5.4, "rev-vdW-DF2": 6.61}, "methods_on_the_sign": "they agree", "bonds_cut": {"V–N": 4}, "its_ligands": "It had 1 of its 1 ligand already.", "atoms_tried": 2, "largest_move_of_the_rest_Å": 0.2, "doubts": ["Some of these results are doubtful; see the notes after them."], "notes_on_the_results": {"doubts": ["It's magnetic in r²SCAN+rVV10 (31.7 μB over all atoms) but hardly or not at all in rev-vdW-DF2, so that may be r²SCAN's known excess of magnetism.", "In r²SCAN+rVV10 the program warned of: unconfirmed state.", "In RPBE the program warned of: unconfirmed state.", "In rev-vdW-DF2 the program warned of: unconfirmed state."]}}, {"leaves_as": "VO₂(g)", "its_unpaired_electrons_in_r²SCAN+rVV10": 1, "energy_eV": {"r²SCAN+rVV10": 6.34, "RPBE": 4.59, "rev-vdW-DF2": 5.74}, "methods_on_the_sign": "they agree", "bonds_cut": {"V–O": 1, "V–N": 4}, "net_bonds_gained_by_the_rest": {"V–N": 1}, "its_ligands": "It had 1 of its 2 ligands, and took 1 from other atoms.", "atoms_tried": 2, "largest_move_of_the_rest_Å": 0.78, "doubts": ["Some of these results are doubtful; see the notes after them."], "notes_on_the_results": {"doubts": ["It's magnetic in r²SCAN+rVV10 (32.6 μB over all atoms) but hardly or not at all in rev-vdW-DF2, so that may be r²SCAN's known excess of magnetism.", "In r²SCAN+rVV10 the program warned of: unconfirmed state.", "In RPBE the program warned of: unconfirmed state.", "In rev-vdW-DF2 the program warned of: unconfirmed state."]}}, {"leaves_as": "NO(g)", "its_unpaired_electrons_in_r²SCAN+rVV10": 1, "energy_eV": {"r²SCAN+rVV10": 6.0, "RPBE": 4.86, "rev-vdW-DF2": 5.6}, "methods_on_the_sign": "they agree", "bonds_cut": {"V–N": 5, "V–O": 1}, "net_bonds_gained_by_the_rest": {"V–N": 1}, "its_ligands": "It had none of its 1 ligand, and took 1 from other atoms.", "atoms_tried": 1, "largest_move_of_the_rest_Å": 0.72, "doubts": ["Some of these results are doubtful; see the notes after them."], "notes_on_the_results": {"doubts": ["It's magnetic in r²SCAN+rVV10 (33.1 μB over all atoms) but hardly or not at all in rev-vdW-DF2, so that may be r²SCAN's known excess of magnetism.", "In r²SCAN+rVV10 the program warned of: unconfirmed state.", "In RPBE the program warned of: unconfirmed state.", "In rev-vdW-DF2 the program warned of: unconfirmed state."]}}], "from_the_starting_surface": [{"leaves_as": "V(g)", "its_unpaired_electrons_in_r²SCAN+rVV10": 5, "energy_eV": {"r²SCAN+rVV10": 7.63, "RPBE": 6.79, "rev-vdW-DF2": 8.02}, "methods_on_the_sign": "they agree", "bonds_cut": {"V–N": 5}, "atoms_tried": 1, "largest_move_of_the_rest_Å": 0.19, "doubts": ["Some of these results are doubtful; see the notes after them."], "with_the_rest_in_its_lowest_known_form": {"about": "Another calculation reached a lower structure of the remaining atoms, by taking VBr₄ off the surface with added Br (4 in the cell). Getting there from this one may take several hops, which weren't calculated, or only another order of the spins.", "energy_eV": {"r²SCAN+rVV10": 7.47, "RPBE": 6.84, "rev-vdW-DF2": 8.05}, "doubts": ["Some of these results are doubtful; see the notes after them."], "notes_on_the_results": {"doubts": ["It's magnetic in r²SCAN+rVV10 (34.9 μB over all atoms) but hardly or not at all in rev-vdW-DF2, so that may be r²SCAN's known excess of magnetism.", "In r²SCAN+rVV10 the program warned of: unconfirmed state.", "In RPBE the program warned of: unconfirmed state.", "In rev-vdW-DF2 the program warned of: unconfirmed state."]}}, "notes_on_the_results": {"doubts": ["It's magnetic in r²SCAN+rVV10 (34.2 μB over all atoms) but hardly or not at all in rev-vdW-DF2, so that may be r²SCAN's known excess of magnetism.", "In r²SCAN+rVV10 the program warned of: unconfirmed state.", "In RPBE the program warned of: unconfirmed state.", "In rev-vdW-DF2 the program warned of: unconfirmed state."]}}]}, "the_modified_layer": {"about": "All in r²SCAN+rVV10, as means over each group. For the surface's own atoms, two numbers are the values before and after the modification. Bonds are judged by distance. A back bond joins two of the starting surface's atoms, other than H and terminal groups, and counts as broken once it's 25% longer or another atom has gone into it. ICOHP (more negative for a stronger covalent bond, and not a bond energy) and the bond order ICOBI come from our DFT code's own, still provisional projection, and compare only between bonds of the same elements. Bader's charges are left out where their basins are in doubt. Löwdin's depend on the projection, and show only trends.", "added_atoms": [{"atoms": "4 O, bonded to 1 V", "height_over_those_Å": 1.56, "Bader_charge_e": -0.69, "Löwdin_charge_e": -0.33, "O–V": {"length_Å": 1.56, "ICOHP_eV": -11.55, "ICOBI": 2.21}}], "lowest_and_highest_added_atom_over_the_starting_top_Å": [2.01, 2.01], "mean_distance_to_the_nearest_like_added_atom_Å": {"O": 4.08}, "the_surface's_atoms": [{"atoms": "4 V, bonded to 1 O of the added atoms", "rise_Å": 0.66, "Bader_charge_e": [1.71, 1.98], "change_of_Löwdin_charge_e": 0.17, "size_of_the_Hirshfeld_moment_μB": [0.84, 0.33], "back_bonds_an_atom": {"before": 5.0, "kept": 4.0, "broken": 1.0}, "kept_back_bonds": {"to": "N", "length_Å": [2.056, 2.11], "ICOHP_eV": [-3.44, -2.91], "ICOBI": [0.549, 0.467]}}], "broken_back_bonds_in_the_cell": 4, "the_cell's_net_and_summed_absolute_moments_μB": {"before": [5.45, 36.8], "after": [5.95, 33.1], "note": "19.1 of that last sum lies on the held atoms at the slab's back, and not in the modified layer."}}, "levels_eV": {"work_function_before_and_after": {"r²SCAN+rVV10": [3.64, 6.23], "RPBE": [3.5, 5.86], "rev-vdW-DF2": [4.04, 6.23]}, "its_change": {"r²SCAN+rVV10": 2.59, "RPBE": 2.35, "rev-vdW-DF2": 2.19}}, "other_structures": {"others_that_r²SCAN+rVV10_relaxed_to_within_0.01_to_0.2_eV_a_cell": 0, "some_with_other_sites_or_bonds (which needn't be the next lowest)": [{"r²SCAN+rVV10_energy_above_this_one_eV_a_cell": 0.56, "added_atoms": "4 O bonded to 2 V. Broken bonds of the surface's own: 12."}]}, "structure": {"about": "Relaxed in r²SCAN+rVV10, in Cartesian Å, and without its 32 deepest atoms.", "cell": [[8.183, 0.0, 0.0], [0.0, 8.183, 0.0], [0.0, 0.0, 26.0]], "added": ["O 0.00 8.18 10.36", "O 8.18 4.09 10.36", "O 4.09 0.00 10.36", "O 4.09 4.09 10.36"], "others": ["V 8.18 4.09 8.80", "V 4.09 8.18 8.80", "V 0.00 8.18 8.80", "V 4.09 4.09 8.80", "N 2.04 4.09 8.28", "N 6.14 8.18 8.28", "N 4.09 6.14 8.28", "N 8.18 2.04 8.28", "N 4.09 2.04 8.28", "N 8.18 6.14 8.28", "N 2.04 8.18 8.28", "N 6.14 4.09 8.28", "V 2.05 6.13 8.14", "V 6.14 2.04 8.14", "V 2.04 2.05 8.14", "V 6.14 6.14 8.14", "V 6.14 4.09 6.23", "V 2.04 0.00 6.23", "V 0.00 6.14 6.23", "V 4.09 2.04 6.23", "V 0.00 2.05 6.23", "V 4.09 6.14 6.23", "V 6.14 0.00 6.23", "V 2.04 4.09 6.23", "N 2.05 2.05 6.18", "N 6.14 6.14 6.18", "N 2.05 6.14 6.18", "N 6.14 2.05 6.18", "N 8.18 4.09 6.18", "N 4.09 8.18 6.18", "N 8.18 8.18 6.18", "N 4.09 4.09 6.18"]}, "second_code": {"method": "r²SCAN+rVV10 single points on the same structures, in our DFT code and in VASP (600 eV), in eV. Both use one k-point, so they compare the codes and aren't converged values.", "1/2 O₂(g) → O(surface)": {"our DFT code": -3.0, "VASP": -3.03}}, "notes_on_the_results": {"doubts": ["It's magnetic in r²SCAN+rVV10 (33.1 μB over all atoms) but hardly or not at all in rev-vdW-DF2, so that may be r²SCAN's known excess of magnetism.", "In r²SCAN+rVV10 the program warned of: unconfirmed state.", "In RPBE the program warned of: unconfirmed state.", "In rev-vdW-DF2 the program warned of: unconfirmed state.", "Of the starting surface: It's magnetic in r²SCAN+rVV10 (36.8 μB over all atoms) but hardly or not at all in rev-vdW-DF2, so that may be r²SCAN's known excess of magnetism.", "Of the starting surface: In r²SCAN+rVV10 the program warned of: unconfirmed state.", "Of the starting surface: In RPBE the program warned of: unconfirmed state.", "Of the starting surface: In rev-vdW-DF2 the program warned of: unconfirmed state."]}, "run_times": ["r²SCAN+rVV10 relaxation of the starting surface in our DFT code, with other functionals' single points (64 atoms): 5,488 s on 16 vCPUs (AMD EPYC).", "r²SCAN+rVV10 relaxations of a gas in our DFT code, with other functionals' single points, 8 runs (1 to 3 atoms): 29 to 3,866 s each on 8 vCPUs (AMD EPYC, AMD EPYC 9755).", "relaxations with the treatment undone, on the learned potential PET-MAD-S (1.6): 74 s on 32 vCPUs (AMD EPYC 9755).", "r²SCAN+rVV10 relaxations of the surfaces that products leave behind, in our DFT code, with other functionals' single points, 3 runs (63 to 66 atoms): 2,286 to 14,402 s each on 32 vCPUs (AMD EPYC, AMD EPYC 9755, Intel Xeon 6975P-C).", "basin hopping on the learned potentials PET-MAD-XS and PET-MAD-S (1.6), 2 runs (68 atoms): 789 to 814 s each on 16 vCPUs (AMD EPYC).", "relaxations with a learned potential, and not DFT, 2 runs (68 atoms): 1 to 19 s each on one shared H100.", "r²SCAN+rVV10 relaxations of a coverage's candidates in our DFT code, with other functionals' single points (68 atoms): 10,550 s on 32 vCPUs (AMD EPYC 9755).", "single point with r²SCAN+rVV10 in our DFT code, 2 runs (64 to 68 atoms): 764 to 1,072 s each on 16 vCPUs (AMD EPYC 9755)."]}